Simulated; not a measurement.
{"formula": "La3MgC", "space_group": "Pm-3m", "property": "orbital make-up of the electronic states", "method": {"name": "r²SCAN, with Löwdin's projections of the states", "program": "our DFT code", "known_error": "In our tests on 61 crystals, our DFT code and VASP agreed within 0.05 eV on a centre and 1 point on a share nine times in ten, but another choice of orbitals often changes a share by 10 to 60% of itself, and typically moves a centre by 0.1 eV, or by 0.3 for an early metal's d and 0.7 for a metal's p."}, "notes": ["Our DFT code projects the states on free atoms' orbitals, made orthogonal by Löwdin's method, and our own script averages over energy, so counts and shares are approximate.", "A shell's centre is the mean energy of the middle 80% of its filled states, over all its element's atoms, and its marks are the means around their 10% and 90% points. Its count includes its share of the bonds, so a formally empty shell has one too.", "Energies are from the Fermi level, and states are counted down to −12 eV, or −17 for La 5d and C 2p. A shell may have gaps between its marks, so its centre is a mean and needn't be a level. Weight in a distant band can pull a mark far out, and the centre too.", "Densities of states are of both spins, and are converged to about 5%, except beside narrow peaks and in dips. Those at the Fermi level are averaged over about 0.1 eV, so beside a steep edge they take in its tail.", "The rest of the states lies in shells that aren't named, such as most elements' outer s, or in no orbital, as between the atoms. Most metals' empty p shells aren't projected on, so their neighbours' counts and shares take in part of that weight.", "The d shell of La is wide enough to take in part of the neighbours' states, so its weight in the filled states and at the Fermi level can be too high.", "The f shell of La is empty in the free atom, so its count is mixed in from other states, and its weight in the filled states and at the Fermi level depends much on the projection."], "structure": {"cell": {"a": 5.303}, "sites": [["La", "3c", 0, 0.5, 0.5], ["Mg", "1a", 0, 0, 0], ["C", "1b", 0.5, 0.5, 0.5]], "relaxed_in": "r²SCAN", "starting_structure": "a calculated one from the Alexandria database"}, "values": {"filled_shells": {"La 5d": {"electrons_per_atom": 2.2, "centre_eV": -1.2, "lower_mark_eV": null, "upper_mark_eV": -0.2}, "La 4f": {"electrons_per_atom": 0.2, "centre_eV": -1.06, "lower_mark_eV": -3.8, "upper_mark_eV": -0.2}, "C 2p": {"electrons_per_atom": 3.1, "centre_eV": -1.62, "lower_mark_eV": -2.7, "upper_mark_eV": -0.6}}, "states_at_the_fermi_level_per_eV_per_atom": 1.33, "mean_states_per_eV_per_atom_in_ranges_from_the_fermi_level": {"−1.5 to 0 eV": 0.99, "−0.3 to 0 eV": 1.04, "0 to 0.3 eV": 1.04, "0 to 1.5 eV": 0.84}, "shares_at_the_fermi_level_percent": {"La 5d": 69, "C 2p": 9, "La 4f": 6, "the rest": 16}, "states_at_the_fermi_level_per_eV_per_atom_of_its_element": {"La 5d": 1.54, "La 4f": 0.13, "C 2p": 0.59}}, "ground_state": {"method": "r²SCAN", "program": "our DFT code", "energy_above_hull_meV_per_atom": 53, "magnetic_order": "none"}, "notes_on_the_results": {"notes": ["Part of La 5d lies far down, among the s bands, which pull its lower mark down to −4.8 eV, so that isn't given as a value.", "Within 1.5 eV of the Fermi level the density of states, per eV and atom and averaged over about 0.1 eV, is highest (1.64) at +1.40 eV. Within 1.5 eV of the Fermi level it is lowest (0.48) at −1.40 eV."]}, "run_times": {"this_property": ["Our DFT code, r²SCAN single point with density of states (5 atoms, 7×7×7 k-mesh, 13×13×13 k-mesh for the density of states): 12 s on 4 vCPUs (AMD EPYC)."]}}